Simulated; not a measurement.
{"formula": "ZrTaOs", "space_group": "Imma", "property": "Mössbauer parameters", "of": {"nucleus": "189Os"}, "method": {"name": "r²SCAN", "program": "dft", "known_error": "These runs use's own PAW data, which differ from the ground state's."}, "notes": ["The parameters are for atoms at rest. Velocities are for the γ ray of 36.2 keV. The coupling is eQVzz, for the ground level's tabulated quadrupole moment Q of +860 mb (Stone, IAEA, INDC(NDS)-0833, 2021).", "The isomer shift is against a source of ¹⁸⁹Ir, from the density at the nucleus by a straight line that is fitted to the measured shifts of 5 sites. So few sites, none of them in an alloy, make the known error itself unsure, and three of them are complex ions, which we calculated in salts of our own choice. We haven't compared this nucleus's calculated couplings with measured ones.", "Spin–orbit coupling is left out, which can move the gradients at and beside Ta and Os. In our tests it moved some heavy elements' by next to nothing, and Bi's in Bi₂Se₃ by over half.", "Where the asymmetry is near 1, the signs and Vzz's axis say little."], "values": {"sites": {"Os": {"isomer_shift_mm_per_s": -1.47, "quadrupole_coupling_mm_per_s": 15.5, "Vzz_1e21_V_per_m2": 21.8, "asymmetry": 0.9, "Vzz_axis": "along a"}}}, "structure": {"cell": {"a": 5.514, "b": 5.548, "c": 7.226}, "sites": [["Zr", "4e", 0, 0.25, 0.6348], ["Ta", "4c", 0.25, 0.25, 0.25], ["Os", "4a", 0, 0, 0]], "relaxed_in": "r²SCAN", "starting_structure": "a calculated one from the Alexandria database"}, "ground_state": {"method": "r²SCAN", "program": "dft", "energy_above_hull_meV_per_atom": 12, "magnetic_order": "none"}, "notes_on_the_results": {"notes": ["By Löwdin's projections in the DFT code, Os's d orbitals hold 6.98 electrons, and dxy + dx²−y² − (dxz + dyz)/2 − dz² is +0.08, with z along the axis of Vzz. These counts move charge from anions to cations, so they compare only between sites with like neighbours, and to about 0.03 electron. A positive imbalance makes Vzz more positive, but uneven p orbitals, which aren't counted, often outweigh it."]}, "run_times": {"this_property": ["r²SCAN single point with electric field gradients (6 atoms, 3,888 k-points): 86 s on 4 vCPUs (Intel Xeon).", "r²SCAN single point with electric field gradients on a coarser k-mesh as a check (6 atoms, 12×12×12 k-mesh): 41 s on 4 vCPUs (Intel Xeon).", "r²SCAN single point (6 atoms, 10×10×10 k-mesh): 48 s on 4 vCPUs (Intel Xeon).", "Together these used 12 vCPU-minutes."]}}